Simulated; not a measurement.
{"formula": "Sr2PdAg3", "space_group": "Pmm2", "property": "orbital make-up of the electronic states", "method": {"name": "r²SCAN, with Löwdin's projections of the states", "program": "our DFT code", "known_error": "In our tests on 61 crystals, our DFT code and VASP agreed within 0.05 eV on a centre and 1 point on a share nine times in ten, but another choice of orbitals often changes a share by 10 to 60% of itself, and typically moves a centre by 0.1 eV, or by 0.3 for an early metal's d and 0.7 for a metal's p."}, "notes": ["Our DFT code projects the states on free atoms' orbitals, made orthogonal by Löwdin's method, and our own script averages over energy, so counts and shares are approximate.", "A shell's centre is the mean energy of the middle 80% of its filled states, over all its element's atoms, and its marks are the means around their 10% and 90% points. Its count includes its share of the bonds, so a formally empty shell has one too.", "Energies are from the Fermi level, and states are counted down to −12 eV. A shell may have gaps between its marks, so its centre is a mean and needn't be a level. Weight in a distant band can pull a mark far out, and the centre too.", "Densities of states are of both spins, and are converged to about 5%, except beside narrow peaks and in dips. Those at the Fermi level are averaged over about 0.1 eV, so beside a steep edge they take in its tail.", "The empty d shell of Sr is projected on for the shares, and not for the counts.", "The d shell of Sr is wide enough to take in part of the neighbours' states, so its weight at the Fermi level can be too high."], "caution": "Some of these results are doubtful; see the notes after them.", "values": {"filled_shells": {"Pd 4d": {"electrons_per_atom": 9.7, "centre_eV": -2.24, "lower_mark_eV": -3.7, "upper_mark_eV": -1.7}, "Ag 4d": {"electrons_per_atom": 9.9, "centre_eV": -4.84, "lower_mark_eV": -5.6, "upper_mark_eV": -3.9}}, "states_at_the_fermi_level_per_eV_per_atom": 0.36, "mean_states_per_eV_per_atom_in_ranges_from_the_fermi_level": {"−1.5 to 0 eV": 0.36, "−0.3 to 0 eV": 0.33, "0 to 0.3 eV": 0.3, "0 to 1.5 eV": 0.48}, "shares_at_the_fermi_level_percent": {"Sr 4d": 40, "Pd 4d": 8, "Ag 4d": 5, "the rest": 48}, "states_at_the_fermi_level_per_eV_per_atom_of_its_element": {"Sr 4d": 0.43, "Pd 4d": 0.16, "Ag 4d": 0.033}}, "structure": {"cell": {"a": 4.072, "b": 4.677, "c": 8.127}, "sites": [["Sr", "1a", 0, 0, 0], ["Sr", "1b", 0, 0.5, 0.4684], ["Pd", "1c", 0.5, 0, 0.3149], ["Ag", "1c", 0.5, 0, 0.6457], ["Ag", "1d", 0.5, 0.5, 0.1506], ["Ag", "1d", 0.5, 0.5, 0.816]], "relaxed_in": "r²SCAN", "starting_structure": "a calculated one from the Alexandria database"}, "ground_state": {"method": "r²SCAN", "program": "our DFT code", "energy_above_hull_meV_per_atom": 33, "magnetic_order": "none"}, "notes_on_the_results": {"notes": ["Within 1.5 eV of the Fermi level the density of states, per eV and atom and averaged over about 0.1 eV, is highest (0.69) at +1.35 eV. Within 1.5 eV of the Fermi level it is lowest (0.28) at +0.25 eV.", "The rest of the states lies in shells that aren't named, such as most elements' outer s, or in no orbital, as between the atoms. At the Fermi level it is so large that the named shells are a poor description. Most metals' empty p shells aren't projected on, so their neighbours' counts and shares take in part of that weight."]}, "run_times": {"this_property": ["Our DFT code, r²SCAN single point with density of states, 2 runs (6 atoms, 360 k-points, 1,792-point k-mesh for the density of states): 30 to 32 s each on 16 vCPUs (AMD EPYC).", "Of these, the runs added for the analysis of the shells (methods run: r²SCAN) used 8.5 vCPU-minutes.", "Of these, the runs added for the analysis of the Fermi level (methods run: r²SCAN) used 8.0 vCPU-minutes.", "A calculation may also rest on runs that weren't added for it."]}}